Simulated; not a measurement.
{"formula": "TmAu", "space_group": "Pm-3m", "property": "relaxed structure and ground state", "method": {"name": "PBE0", "program": "our DFT code", "in_general": "The crystal is relaxed with density functional theory in our DFT code, a plane-wave PAW code, using PBE0, a hybrid functional with a quarter of exact exchange, with spin. DFT starts from a learned potential's guess (PET-MAD or PET-OMat) where that lies near the starting structure, and from the starting structure too where the guess goes far. A few collinear magnetic orders are tried wherever a moment survives, and the relaxation keeps the starting symmetry unless such an order lowers it. All this is at 0 K, for perfectly ordered crystals, without zero-point energy, spin–orbit coupling, a Hubbard U or long-range dispersion forces. Here r²SCAN relaxes each crystal first and searches its magnetic orders. PBE0 then relaxes it again on a coarser k-mesh, and its energy is corrected to the usual mesh by the change that r²SCAN shows between the two. In HSE06, where we tested it, that leaves an error of about 2 meV per atom in an insulator, and up to 20 in a metal. Where both functionals give a crystal no moments and a gap of over 0.15 eV, and r²SCAN shows that the coarser mesh displaces its structure, that is corrected in the same way.", "caveats": ["Holding 4f in the core can leave false steps in formation energy against La and Lu, which keep it in the valence. We haven't measured them in PBE0. A frozen 4f shell overstates the lanthanides' contraction. In our r²SCAN tests against measured cells, insulators' volumes were typically 2% too large with Pr or Nd and 1 to 2% too small with Dy to Tm, against 0.5% too large with Y, La or Lu.", "Our PAW files hold the 4f electrons of Tm in the core, as those of a trivalent ion, so its 4f moments and levels are left out unless a method treats that shell by name."]}, "notes": ["Tm is calculated as trivalent, with its 4f electrons held in the core, so their moment and levels are left out. Its PAW file is pslibrary's, regenerated by Quantum ESPRESSO 7.5's atomic code with an added f projector that was set by agreement with VASP.", "Holding 4f in the core can leave false steps in formation energy against La and Lu, which keep it in the valence. We haven't measured them in PBE0. A frozen 4f shell overstates the lanthanides' contraction. In our r²SCAN tests against measured cells, insulators' volumes were typically 2% too large with Pr or Nd and 1 to 2% too small with Dy to Tm, against 0.5% too large with Y, La or Lu.", "PBE0 began from r²SCAN's result, and ran on a coarser k-mesh. Its energy is corrected to the usual mesh by the change that r²SCAN shows between the two, which in a metal leaves it uncertain by 5 to 20 meV per atom."], "structure": {"cell": {"a": 3.537}, "sites": [["Tm", "1a", 0, 0, 0], ["Au", "1b", 0.5, 0.5, 0.5]], "relaxed_in": "PBE0", "starting_structure": "a measured one from the Crystallography Open Database", "before_relaxation": {"space_group": "Pm-3m", "cell": {"a": 3.52}, "sites": [["Tm", "1a", 0, 0, 0], ["Au", "1b", 0.5, 0.5, 0.5]]}}, "values": {"volume_Å3_per_atom": 22.13, "density_g_per_cm3": 13.73, "band_gap_eV": 0.0, "magnetic_order_without_4f_moments": "none"}, "measured": ["Measured at an unlisted temperature: a = 3.520 Å (McMasters et al., Journal of the Less Common Metals, 1971; COD 1510316). The relaxed volume is 1.5% larger."], "notes_on_the_results": {"notes": ["Relaxed TmAu: space group Pm-3m, 2 atoms in the primitive cell, 22.13 Å³ per atom, 13.73 g/cm³", "Neighbours: Tm has 8 Au at 3.06 Å and 6 Tm at 3.54 Å. Au has 8 Tm at 3.06 Å and 6 Au at 3.54 Å.", "Formation energy: −0.904 eV per atom, from hcp Tm (space group P6_3/mmc, with weak antiferromagnetic 5d moments in PBE0) and fcc Au (space group Fm-3m).", "Magnetism: no moments. Tm's 4f moment is left out, since its 4f electrons are held in the core. No lower state with moments came from a search in r²SCAN.", "r²SCAN had relaxed the crystal to 21.82 Å³ per atom.", "Band gap (PBE0): none, so it is a metal."]}, "run_times": {"this_calculation": ["Our DFT code, r²SCAN single point, 6 runs (2 atoms): from 5 s (11×11×11 k-mesh) to 8 s (4,394 k-points) on 4 vCPUs (Intel Xeon), summing to 39 s.", "Our DFT code, r²SCAN relaxation, 2 runs (2 atoms, 5 steps): 13 s (2,048 k-points) and 17 s (5,324 k-points) on 4 vCPUs (Intel Xeon).", "Our DFT code, PBE0 relaxation (2 atoms, 11×11×11 k-mesh, 4 steps): 2.8 min on 16 vCPUs (AMD EPYC).", "Together these used 49 vCPU-minutes."]}}